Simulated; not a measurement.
{"formula": "AlCl3", "space_group": "C2/m", "property": "relaxed structure and ground state", "method": {"name": "vdW-DF2", "program": "VASP 6.6.1", "in_general": "The crystal is relaxed with density functional theory in VASP, a plane-wave PAW code, using vdW-DF2, a nonlocal van der Waals functional, with spin. DFT starts from a learned potential's guess (PET-MAD or PET-OMat) where that lies near the starting structure, and from the starting structure too where the guess goes far. A few collinear magnetic orders are tried wherever a moment survives, and the relaxation keeps the starting symmetry unless such an order lowers it. All this is at 0 K, for perfectly ordered crystals, without zero-point energy, spin–orbit coupling or a Hubbard U. VASP gives the energies, forces and stresses, and our own optimiser moves the atoms and the cell, with the stress corrected for the finite cutoff."}, "structure": {"cell": {"a": 6.089, "b": 10.533, "c": 6.249, "beta": 108.57}, "sites": [["Al", "4g", 0, 0.1666, 0], ["Cl", "4i", 0.2142, 0, 0.2296], ["Cl", "8j", 0.2466, 0.1793, 0.7731]], "relaxed_in": "vdW-DF2", "starting_structure": "a measured one from the Crystallography Open Database", "before_relaxation": {"space_group": "C2/m", "cell": {"a": 5.914, "b": 10.234, "c": 6.148, "beta": 108.25}, "sites": [["Al", "4g", 0, 0.1662, 0], ["Cl", "4i", 0.2147, 0, 0.2263], ["Cl", "8j", 0.2482, 0.1787, 0.7752]]}}, "values": {"volume_Å3_per_atom": 23.74, "density_g_per_cm3": 2.33, "formation_energy_eV_per_atom": -1.775, "band_gap_eV": 4.72, "least_direct_gap_eV": 4.87, "magnetic_order": "none"}, "measured": ["Measured at an unlisted temperature: a = 5.914 Å, b = 10.234 Å, c = 6.148 Å and β = 108.25° (Zhurnal Neorganicheskoi Khimii 37, 266, 1992; COD 1535669). The relaxed volume is 7.5% larger. In the measured cell, the relaxed fractional coordinates put every atom within 0.03 Å of its measured place."], "notes_on_the_results": {"notes": ["Relaxed AlCl₃: space group C2/m, 8 atoms in the primitive cell, 23.74 Å³ per atom, 2.33 g/cm³", "Neighbours: Al has 6 Cl (4 at 2.37 and 2 at 2.38 Å) [AlCl₆ octahedron, angles 84 to 94°]. Cl1 has 2 Al at 2.38 Å (95° apart). Cl2 has 2 Al at 2.37 Å (96° apart). The shortest Al–Al distance is 3.51 Å.", "The strongest bonds, judged by their lengths, form layers, and the shortest contact between those is Cl–Cl at 3.74 Å.", "Formation energy: −1.775 eV per atom, from fcc Al (space group Fm-3m) and Cl₂ molecules.", "Magnetism: no moments survive from a start with parallel spins.", "Band gap (vdW-DF2): 4.72 eV, indirect, from the zone-boundary point k = (0, 1, 0) to Γ. The least direct gap is 4.87 eV, at Γ. Here k is in the reciprocal axes of the conventional cell."]}, "run_times": {"this_calculation": ["VASP, vdW-DF2 single point (8 atoms, 3×3×3 k-mesh, spin-polarised, light settings): 47 s on 16 vCPUs (Intel Xeon).", "The learned potential PET-OMat, finite-difference Hessian to precondition DFT's relaxation, 2 runs (8 atoms): 8 to 11 s each on 4 vCPUs (AMD EPYC).", "VASP, vdW-DF2 relaxation, 2 runs (8 atoms): 85 s (96 k-points, 3 steps) and 92 s (3×3×3 k-mesh, 6 steps) on 16 vCPUs (AMD EPYC).", "VASP, vdW-DF2 single point with band energies (8 atoms, 60 k-points, bands at 94 k-points): 73 s on 16 vCPUs (Intel Xeon).", "Together these used 80 vCPU-minutes."]}}